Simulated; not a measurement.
{"step": "CHCCHCC* → CHCCHC* + C*", "face": "Ir(100)", "about": "Part of a network of reactions for the thermal atomic layer deposition of Ir on itself. The slab was cut from the crystal at rev-vdW-DF2's lattice (a = 3.859 Å), and is 7.7 Å thick, with its lowest 60% of atoms held. In rev-vdW-DF2 its surface energy is 22% above that of the lowest face that was tried, (111). In rev-vdW-DF2's tests of this slab with Cl, CO and an adatom, a finer k-mesh than the energies' moved an energy of adsorption by up to 0.009 eV (0.5%), a wider cell (where the site was the same) by 0.02 eV (0.9%), and more held layers by 0.06 eV (3.3%), where the percentages are of those energies' mean size. This face is as it was cut. A real clean Ir(100) takes on a denser, nearly hexagonal top layer, which many adsorbates undo, and which wasn't calculated.", "method": "Plane-wave PAW DFT in our DFT code. rev-vdW-DF2 made the structures and vibrations, from starts that learned potentials proposed, and r²SCAN+rVV10, optB88-vdW and RPBE are single points on those structures. optB88-vdW is close kin to rev-vdW-DF2, so their agreement shows little, and RPBE has no dispersion, so it binds large fragments too weakly. A star marks what is adsorbed. Each fragment is alone in its cell on a clean face, where a film that grows is crowded and rough. Energies are electronic, with no zero-point energy unless they say so. The slab is Ir80, with its lowest 48 atoms held, in a cell of 1.19 nm² by 25 Å, with a dipole correction. Its k-mesh is 2×2 shifted for structures and 3×3 shifted for energies, which are extrapolated from a Gaussian smearing of 0.2 eV. Each energy had a search for lower electronic states. rev-vdW-DF2's also tested for a magnet, and the other methods have spin only where it found one. Wavenumbers are with the slab held still, so by the reduced mass the stretch of a bond to one of its atoms is too low, by up to about half where that atom is much the lighter. Reactants and products are each at their lowest found, and apart, from runs that aren't among those timed here. Atoms count as bonded within 1.22 times the sum of their covalent radii plus 0.1 Å, and hollows of different stacking aren't told apart.", "search": "The learned potential PET-MAD began 18 scans and 40 guesses with the bonds half made, and refined the lowest, which it also tried at 24 other places. Another learned potential climbed from 32 copies of the lowest tops. DFT tried 4 of the lowest paths, and a lower one may exist. Moves between sites and conformers are taken to be faster than the step. One calculator jumped between all these structures, which is the likely cause of any warning on its trajectory's energy.", "known_errors": ["Against 15 barriers of small molecules on Ru, Rh, Ir and NiAl, derived from measurements (three are those of functionals that match molecular beams, one of them RPBE), the mean absolute error was 0.41 eV (46% of the mean size) in rev-vdW-DF2, 0.50 (55%) in r²SCAN+rVV10, 0.35 (39%) in optB88-vdW and 0.16 (18%) in RPBE. On average rev-vdW-DF2 put the 7 from the gas 0.56 eV (77%) too low, the 5 splittings on the surface 0.29 eV (31%) too low and the 3 recombinations 0.28 eV (22%) too high. In rev-vdW-DF2, 29 differences between them of over 0.2 eV (0.87 on average) were 58% off, and 86% had the right sign. So rev-vdW-DF2 missed our pass mark (0.2 eV and 25%, with differences under 50% off and 85% right in sign). RPBE met it. Trends between faces are barely tested. No measured case had a halogen, a precursor or a large ligand, or was on Mo or a silicide.", "A random 162 steps were searched again on PET-MAD alone, about three times as hard and from another seed. In rev-vdW-DF2 its top was over 0.1 eV lower (about 14% of a typical barrier) in 24, and that much higher in 11. Only 10 of the lower ones were converged saddles that lead to the products, and those were at most 0.5 eV lower.", "As a test of the program alone, VASP made r²SCAN+rVV10 single points on the same structures for 1099 steps of smaller fragments without spin. Its barriers differed from our DFT code's by a mean 0.004 eV (0.6% of their mean size), and by at most 0.03."], "outcome": "The top is a saddle that was converged on DFT's forces, with a negative curvature along its mode. DFT relaxations from its two sides gave the structures before and after it. Those could stop at 0.05 eV/Å, so either may be a shelf and no true minimum.", "top_above_the_reactants_eV": {"rev-vdW-DF2": 1.21, "r²SCAN+rVV10": 1.31, "optB88-vdW": 1.3, "RPBE": 1.25, "range": "0.10 eV, 8% of their mean size (0.10 eV without RPBE)"}, "reaction_energy_eV": {"rev-vdW-DF2": -0.63, "r²SCAN+rVV10": -0.66, "optB88-vdW": -0.55, "RPBE": -0.61, "range": "0.11 eV, 18% of their mean size (0.11 eV without RPBE)", "signs": "agree"}, "rates": {"about": "By transition-state theory, at kT/h over the highest in free energy of the top and the two sides, with no tunnelling, diffusion or count of equivalent paths. Where two fragments meet, a constant is per site, and is to be multiplied by both coverages. The adsorbate's atoms vibrate harmonically on a rigid slab, with imaginary modes and those under 50 cm⁻¹ raised to that, which understates the entropy of what is loosely bound.", "°C": [200, 300, 400], "forward": {"rev-vdW-DF2_zero_point_change_to_the_top_eV": -0.09, "rev-vdW-DF2_prefactor_over_the_top_at_300_°C_per_s": "1.0e+13", "log10_rate_constant_per_s": {"rev-vdW-DF2": [1.1, 3.2, 4.7], "r²SCAN+rVV10": [0.0, 2.3, 3.9], "optB88-vdW": [0.1, 2.4, 4.1], "RPBE": [0.6, 2.8, 4.4], "range": [1.1, 0.9, 0.8], "range_without_RPBE": [1.1, 0.9, 0.8]}}, "backward": {"rev-vdW-DF2_zero_point_change_to_the_top_eV": -0.04, "rev-vdW-DF2_prefactor_over_the_top_at_300_°C_per_s": "7.2e+12", "log10_rate_constant_per_s": {"rev-vdW-DF2": [-6.4, -3.0, -0.6], "r²SCAN+rVV10": [-7.8, -4.1, -1.6], "optB88-vdW": [-6.5, -3.1, -0.7], "RPBE": [-6.6, -3.2, -0.7], "range": [1.4, 1.1, 1.0], "range_without_RPBE": [1.4, 1.1, 1.0]}}}, "in_rev-vdW-DF2": {"apart": {"CHCCHCC*": "C to 2 Ir (×4); C to 1 Ir", "C*": "C to 4 Ir", "CHCCHC*": "C to 3 Ir; C to 1 Ir; C to 2 Ir (×2)"}, "along_the_path": {"before": {"eV_against_the_top_on_the_structures_mesh": -0.44, "parting_C1–C2_Å": 1.43, "bonded": "C to 4 Ir; C to 2 Ir (×3); C to 1 Ir"}, "top": {"eV_against_the_top_on_the_structures_mesh": 0.0, "parting_C1–C2_Å": 1.8, "bonded": "C to 4 Ir; C to 2 Ir (×3); C to 1 Ir"}, "after": {"eV_against_the_top_on_the_structures_mesh": -1.29, "parting_C1–C2_Å": 2.88, "bonded": "C to 4 Ir (×2); C to 1 Ir; C to 2 Ir (×2)"}}, "at_the_top": {"bonds_to_the_slab_Å": {"C1–Ir(s)": [2.06, 2.09, 2.17, 2.25], "C2–Ir(s)": [1.99, 2.0], "C3–Ir(s)": [2.28], "C5–Ir(s)": [2.01, 2.13], "C6–Ir(s)": [2.16, 2.16]}, "own_bonds_Å": {"C1–C2": 1.8, "C2–C3": 1.5, "C3–H4": 1.09, "C3–C5": 1.45, "C5–C6": 1.47, "C6–H7": 1.1}, "bader_charge_e": -1.01, "bader_charges_e": {"C1": -0.44, "C2": -0.25, "C3": -0.03, "H4": 0.09, "C5": -0.24, "C6": -0.22, "H7": 0.08}, "work_function_eV": {"clean": 5.81, "with_it": 5.29}, "d_band_centre_of_the_bonded_atoms_when_clean_eV": -2.02, "largest_move_of_a_slab_atom_Å": 0.21, "wavenumbers_cm-1": "459i 235 316 342 405 446 459 471 479 495 578 603 727 798 942 985 1068 1167 1259 2976 3046", "structure_Å": "C1 0.00 0.00 0.97; C2 -1.75 -0.05 1.39; C3 -3.06 -0.48 1.98; H4 -3.06 -1.15 2.85; C5 -4.26 0.13 1.44; C6 -5.72 0.01 1.55; H7 -6.20 -0.03 2.54; Ir(s) -1.16 -1.46 0.10; Ir(s) -1.28 1.44 0.16; Ir(s) 1.53 -1.38 0.06; Ir(s) 1.47 1.34 0.09; Ir(s) -3.87 -1.47 0.09; Ir(s) -3.94 1.48 -0.01; Ir(s) -6.59 -1.33 0.10; Ir(s) -6.62 1.33 0.10"}}, "run_times": ["a search for a fragment's poses with the learned potential PET-MAD (87 atoms): 879 s on 16 vCPUs (Intel Xeon).", "a search for a step's saddles with the learned potential PET-MAD (87 atoms): 1,394 s on 16 vCPUs (Intel Xeon).", "rev-vdW-DF2 search for a saddle and its ends in our DFT code, with the learned potential PET-MAD choosing the steps, 2 runs (87 atoms): 541 to 1,640 s each on 16 vCPUs (AMD EPYC, Intel Xeon).", "rev-vdW-DF2 relaxation of a slab in our DFT code (80 atoms): 58 s on 16 vCPUs (Intel Xeon).", "rev-vdW-DF2 single point on a slab in our DFT code, with a search for lower electronic states, 3 runs (80 to 87 atoms): 29 to 641 s each on 16 vCPUs (AMD EPYC).", "r²SCAN+rVV10 single point on a slab in our DFT code, with a search for lower electronic states, 2 runs (80 to 87 atoms): 193 to 291 s each on 16 vCPUs (AMD EPYC, Intel Xeon).", "optB88-vdW single point on a slab in our DFT code, with a search for lower electronic states, 2 runs (80 to 87 atoms): 49 to 76 s each on 16 vCPUs (AMD EPYC).", "RPBE single point on a slab in our DFT code, with a search for lower electronic states, 2 runs (80 to 87 atoms): 56 to 76 s each on 16 vCPUs (AMD EPYC, Intel Xeon).", "searches for saddles and their ends with a learned potential, and not DFT (87 atoms): 16 s on one shared H100.", "rev-vdW-DF2 force constants of an adsorbate by finite differences in our DFT code, 2 runs (87 atoms): 672 to 977 s each on 16 vCPUs (Intel Xeon)."]}